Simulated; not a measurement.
{"formula": "IrPt2Au", "space_group": "R-3m", "property": "plasma frequency and Fermi velocity", "method": {"name": "r²SCAN", "program": "The DFT code and BoltzTraP2 26.3.1", "known_error": "In our tests on 28 metals, its plasma frequencies missed the measured ones by 13% in the median and were mostly too high, most of all in the magnets Fe and FeSn, at 1.7 and 2.6 times the measured."}, "notes": ["BoltzTraP2 interpolated the bands from 2475 irreducible k-points. The sums over the Fermi surface are at 300 K, without spin–orbit coupling. The plasma frequency is Drude's, unscreened. All electrons are taken to have one mean free path λ, which isn't calculated. Correlations that make electrons heavier are left out."], "values": {"plasma_frequency_eV": 5.99, "rms_fermi_velocity_1e5_m_per_s": 4.69, "resistivity_times_mean_free_path_1e-16_ohm_m2": 7.44, "lowest_plasma_frequency_eV": 4.78, "highest_plasma_frequency_eV": 6.51, "resistivity_times_mean_free_path_along_best_axis_1e-16_ohm_m2": 6.23, "resistivity_times_mean_free_path_along_worst_axis_1e-16_ohm_m2": 12.1}, "structure": {"cell": {"a": 2.793, "c": 27.58}, "sites": [["Ir", "3a", 0, 0, 0], ["Pt", "6c", 0, 0, 0.2539], ["Au", "3b", 0, 0, 0.5]], "relaxed_in": "r²SCAN", "starting_structure": "a calculated one from the Alexandria database"}, "ground_state": {"method": "r²SCAN", "program": "dft", "energy_above_hull_meV_per_atom": 84, "magnetic_order": "none"}, "notes_on_the_results": {"notes": ["The plasma frequency is 6.51 eV in the ab plane and 4.78 along c, with a root mean square of 5.99. On their own k-mesh, these sums have 0.97 states per eV and atom at the Fermi level.", "The resistivity times λ is 6.23 × 10⁻¹⁶ Ω m² in the ab plane and 12.1 along c, with a harmonic mean of 7.44."]}, "run_times": {"this_property": ["r²SCAN single point with band energies, 5 runs (4 atoms, 784 k-points): from 14 s (bands at 338 k-points) to 26 s (bands at 320 k-points) on 4 vCPUs, summing to 1.8 min.", "r²SCAN single point with band energies, 3 runs (4 atoms, 784 k-points): from 8 s (bands at 1,237 k-points) to 10 s (bands at 1,238 k-points) on 16 vCPUs (AMD EPYC), summing to 27 s.", "BoltzTraP2, band interpolation and Boltzmann transport, 4 runs (4 atoms, 10 bands): from 19 s (140 irreducible k-points) to 84 s (2,475 irreducible k-points) on 4 vCPUs (AMD EPYC), summing to 2.5 min.", "Together these used 24 vCPU-minutes."]}}